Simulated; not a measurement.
{"formula": "NaBa2O", "space_group": "Cmme", "property": "plasma frequency and Fermi velocity", "method": {"name": "r²SCAN+rVV10", "program": "The DFT code and BoltzTraP2 26.3.1", "known_error": "In our tests on 28 metals, its plasma frequencies missed the measured ones by 13% in the median and were mostly too high, most of all in the magnets Fe and FeSn, at 1.7 and 2.6 times the measured."}, "notes": ["BoltzTraP2 interpolated the bands from 707 irreducible k-points. The sums over the Fermi surface are at 300 K, without spin–orbit coupling. The plasma frequency is Drude's, unscreened. All electrons are taken to have one mean free path λ, which isn't calculated. Correlations that make electrons heavier are left out."], "structure": {"cell": {"a": 6.554, "b": 15.294, "c": 7.083}, "sites": [["Na", "4g", 0, 0.25, 0.3226], ["Ba", "8m", 0, 0.0863, 0.811], ["O", "4a", 0.25, 0, 0]], "relaxed_in": "r²SCAN+rVV10", "starting_structure": "a calculated one from the Materials Project"}, "values": {"plasma_frequency_eV": 2.38, "rms_fermi_velocity_1e5_m_per_s": 4.47, "resistivity_times_mean_free_path_1e-16_ohm_m2": 39.8, "lowest_plasma_frequency_eV": 2.07, "highest_plasma_frequency_eV": 2.65, "resistivity_times_mean_free_path_along_best_axis_1e-16_ohm_m2": 33.0, "resistivity_times_mean_free_path_along_worst_axis_1e-16_ohm_m2": 49.3}, "ground_state": {"method": "r²SCAN+rVV10", "program": "dft", "energy_above_hull_meV_per_atom": 0, "magnetic_order": "none"}, "notes_on_the_results": {"notes": ["The plasma frequency is 2.65 eV along b, 2.39 along a and 2.07 along c, with a root mean square of 2.38.", "The resistivity times λ is 33.0 × 10⁻¹⁶ Ω m² along b, 40.3 along a and 49.3 along c, with a harmonic mean of 39.8."]}, "run_times": {"this_property": ["r²SCAN+rVV10 single point with band energies, 7 runs (8 atoms, 144 k-points): from 8 s (bands at 50 k-points) to 16 s (bands at 707 k-points) on 16 vCPUs (AMD EPYC), summing to 87 s.", "BoltzTraP2, band interpolation and Boltzmann transport, 4 runs (8 atoms): from 2 s (5 bands, 302 irreducible k-points) to 4 s (5 bands, 707 irreducible k-points) on 4 vCPUs (Intel Xeon), summing to 14 s.", "Together these used 24 vCPU-minutes."]}}